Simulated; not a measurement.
{"material": "amorphous SiO₂/largely crystalline HfO₂ with an oxide layer of 50% B and 50% Ra", "family": "dipole layers between amorphous silica and largely crystalline hafnia", "design": {"dopant": "Ra", "codopant": "B", "share": 50}, "added_cations_1e14_per_cm2": {"B": 3.63, "Ra": 3.63}, "method": "Learned potentials made this structure. NEP89 quenched the two films, and PET-MAD relaxed them, and then, with every mass set to 25 u, melted the middle of the stack at 5000 K, held it at 3200 K for 4.5 ps, cooled it to 1400 K in 9 ps and then to 100 K, and relaxed it. r²SCAN at 500 eV (PAW, Γ point, dipole correction) then relaxed it for up to 12 steps, towards 0.12 eV/Å. Atoms tagged 0 stayed where the potentials put them, and those tagged 2 moved as one body. The undoped stacks' and crystalline oxides' values were calculated beforehand in the DFT code, with the same PAW files. A threshold shift is the vacuum step of a blank, which is the same stack with a layer of HfO₂, less this stack's.", "check_against_measurements": "This method missed its check: for six elements, differences between mean shifts were 0.32 V off, where 0.25 was allowed and predicting no change gives 0.44. That supports a large change's direction, and not its size. The other quantities are unchecked. No measured shift was compared for B. No measured shift was compared for Ra.", "limits": "There is no silicon channel, gate metal or fixed charge, and the layer was put at the interface by hand. The potentials have no explicit long-range electrostatics. PET-MAD's energies favour large dipoles more than r²SCAN's do, so it probably exaggerates differences between layers. The slab's free faces can set its gap. The melt's height is fixed by an assumed volume for each oxide, which the added thickness mostly repeats.", "note": "This is one small glass. Its step scatters from glass to glass by 0.6 to 1.2 V, depending on the layer, so only the mean of many is a prediction. A state's shares are as the DFT code divides it among the atoms, and another division would give other shares.", "zero_of_the_shifts": "The blank only adds HfO₂ to HfO₂, which should shift nothing, yet its vacuum step lies 0.26 ± 0.05 V from that of the stack with no layer, for an unknown cause. So the zero of these shifts is unsure by about that much, and those from the blank were mostly more negative than the measured ones.", "threshold_shift_of_all_cells_V": {"mean": -0.933, "standard_error": 0.08, "cells": 128, "mean_from_the_stack_with_no_layer": -0.669}, "r2SCAN": {"vacuum_step_hafnia_less_silica_eV": 1.009, "slab_gap_eV": 2.521, "highest_filled_state_shares": {"O": 0.95, "Si": 0.0, "Hf": 0.03, "Ra": 0.01, "B": 0.0}, "lowest_empty_state_shares": {"O": 0.59, "Si": 0.41, "Hf": 0.0, "Ra": 0.0, "B": 0.0}, "threshold_shift_V": -2.799, "largest_force_left_eV_per_angstrom": 0.075, "dopants": {"B": {"effective_coordination_number": 3.14, "oxygen_bond_angstrom": 1.392, "share_of_its_oxygens_on_Si": 0.42, "share_of_its_oxygens_on_Hf": 0.5}, "Ra": {"effective_coordination_number": 7.93, "oxygen_bond_angstrom": 2.874, "share_of_its_oxygens_on_Si": 0.2, "share_of_its_oxygens_on_Hf": 0.76}}, "Si_O_Si_bridges": 44, "oxygens_on_one_Si": 7, "O_O_bonds": 0}, "structure_from_the_learned_potentials": {"cell_angstrom": [10.5, 10.5, 29.0], "elements": "O O Si O Si O Si O O O O Si O Si O O Si O O O O O O Si O O O O Si O O O Si Si Si O O Si O O Si O Si O O Si Si O O Si O Si Si O Si Si O O O O O O O O O O O Si O O Si Si Hf O O Hf O Hf Hf O O O O O O Hf O Hf O O O O O Hf Hf O Hf Hf O O Hf Hf O O Hf Hf Hf O O Hf O Hf O O O O O O Hf Hf O O O Hf O Hf O O O O O O O O O O O O Hf O O O Hf Hf Ra Ra O B O B O O B B O Ra O O Ra O O O", "tags": "111000110001001010101111110011110111101001001100010100001011100110110101222222112212222211212222122111211211212111222212121211211121111121121121111111111111111111", "positions_angstrom": [[7.148, 2.95, 10.407], [2.916, 5.673, 9.891], [1.388, 5.953, 10.334], [10.055, 2.446, 8.812], [4.059, 4.326, 5.862], [10.076, 6.903, 7.654], [10.138, 5.707, 12.676], [5.505, 1.327, 11.776], [9.13, 8.247, 5.775], [6.52, 6.773, 7.617], [8.006, 0.011, 5.707], [5.336, 8.031, 11.436], [5.602, 4.932, 5.796], [1.937, 6.441, 5.554], [1.098, 7.374, 9.624], [5.473, 0.71, 6.444], [4.921, 6.17, 13.808], [7.048, 4.171, 7.849], [6.852, 8.03, 11.996], [9.766, 10.467, 7.56], [8.929, 0.303, 9.926], [5.52, 7.975, 9.784], [3.57, 0.654, 10.181], [3.738, 1.777, 9.096], [5.242, 2.251, 8.801], [1.05, 5.979, 11.894], [3.003, 5.303, 5.016], [2.064, 6.485, 7.179], [9.295, 0.043, 11.459], [6.993, 3.043, 13.117], [2.709, 3.135, 9.35], [4.661, 6.833, 12.304], [3.913, 1.186, 6.288], [8.264, 7.764, 11.284], [6.279, 3.481, 9.131], [2.886, 3.295, 15.347], [4.784, 3.277, 14.097], [9.46, 9.825, 6.07], [5.122, 4.584, 9.534], [7.665, 1.368, 7.902], [1.809, 9.397, 5.812], [8.082, 7.744, 9.651], [6.841, 5.403, 6.794], [6.835, 9.361, 7.82], [9.15, 8.993, 11.798], [0.761, 3.113, 9.746], [6.793, 7.977, 8.676], [0.389, 10.054, 5.286], [3.007, 0.001, 5.579], [4.147, 0.44, 11.695], [3.948, 2.685, 5.57], [3.615, 4.59, 8.958], [1.074, 7.456, 8.015], [0.328, 6.162, 5.249], [9.141, 1.09, 8.576], [9.542, 6.713, 6.127], [0.691, 1.766, 13.824], [3.537, 4.511, 7.343], [4.523, 9.386, 11.858], [2.85, 0.943, 12.548], [0.554, 4.697, 9.645], [3.166, 1.264, 7.734], [1.465, 8.93, 7.374], [1.074, 2.562, 11.192], [9.814, 4.128, 13.009], [2.218, 7.992, 5.05], [8.184, 1.046, 12.163], [6.932, 2.114, 11.839], [8.254, 5.712, 6.014], [0.356, 0.254, 11.727], [6.946, 0.243, 6.95], [1.257, 1.418, 12.415], [9.921, 8.872, 23.547], [2.917, 2.374, 21.978], [8.166, 4.778, 23.973], [8.169, 0.964, 22.458], [9.915, 2.377, 21.975], [4.668, 0.964, 22.461], [4.852, 2.665, 16.306], [8.295, 0.977, 20.376], [2.917, 7.622, 21.961], [1.169, 10.016, 23.978], [10.306, 7.084, 17.706], [8.172, 10.021, 23.979], [9.919, 5.095, 22.159], [6.42, 8.873, 23.55], [6.418, 10.349, 22.169], [1.17, 6.21, 22.441], [9.942, 4.898, 19.191], [9.826, 10.464, 17.858], [4.666, 10.02, 23.984], [0.752, 8.686, 19.781], [9.924, 7.623, 21.959], [2.919, 3.628, 23.559], [6.418, 3.631, 23.554], [8.167, 2.335, 23.93], [2.701, 2.2, 19.639], [9.917, 3.629, 23.557], [9.92, 10.349, 22.163], [6.173, 4.096, 19.412], [5.954, 8.094, 16.575], [6.695, 2.261, 19.616], [4.67, 2.333, 23.935], [3.262, 4.022, 19.581], [6.674, 7.678, 19.837], [1.169, 0.963, 22.457], [9.895, 10.168, 19.786], [1.29, 6.297, 20.395], [1.169, 7.574, 23.917], [9.981, 6.91, 19.719], [1.169, 4.772, 23.975], [10.007, 3.047, 19.738], [4.587, 0.946, 15.155], [4.61, 4.496, 17.013], [6.419, 5.096, 22.153], [8.172, 7.58, 23.912], [6.414, 2.375, 21.974], [2.921, 5.093, 22.161], [4.607, 5.273, 18.833], [8.169, 6.213, 22.439], [3.443, 1.655, 17.8], [4.67, 4.777, 23.975], [8.071, 6.306, 20.344], [2.918, 8.871, 23.549], [3.217, 9.597, 19.301], [9.541, 8.714, 16.859], [1.164, 2.33, 23.932], [4.727, 6.78, 20.34], [0.94, 1.117, 20.348], [10.288, 9.488, 15.318], [6.421, 7.626, 21.96], [3.528, 5.3, 14.097], [1.058, 2.83, 18.552], [6.03, 1.633, 17.775], [3.142, 6.692, 18.269], [9.846, 3.772, 15.485], [4.672, 7.579, 23.912], [6.15, 6.664, 18.124], [4.664, 0.046, 18.472], [2.919, 10.347, 22.165], [8.592, 8.6, 19.512], [4.761, 1.265, 20.185], [4.669, 6.212, 22.44], [2.66, 7.773, 19.844], [7.968, 4.943, 17.112], [1.773, 0.62, 15.844], [6.213, 5.181, 13.883], [9.96, 4.468, 14.381], [4.355, 9.585, 16.584], [6.185, 3.76, 14.104], [8.449, 2.756, 18.616], [7.867, 7.823, 16.345], [5.132, 10.341, 15.657], [3.647, 3.981, 14.462], [10.254, 5.901, 14.316], [1.551, 5.011, 16.968], [6.118, 9.184, 18.573], [6.397, 9.884, 15.514], [8.469, 1.304, 15.064], [6.643, 3.294, 15.451], [5.114, 7.235, 15.0], [8.984, 6.418, 11.809]]}, "structure_after_r2SCAN": {"cell_angstrom": [10.5, 10.5, 29.0], "elements": "O O Si O Si O Si O O O O Si O Si O O Si O O O O O O Si O O O O Si O O O Si Si Si O O Si O O Si O Si O O Si Si O O Si O Si Si O Si Si O O O O O O O O O O O Si O O Si Si Hf O O Hf O Hf Hf O O O O O O Hf O Hf O O O O O Hf Hf O Hf Hf O O Hf Hf O O Hf Hf Hf O O Hf O Hf O O O O O O Hf Hf O O O Hf O Hf O O O O O O O O O O O O Hf O O O Hf Hf Ra Ra O B O B O O B B O Ra O O Ra O O O", "tags": "111000110001001010101111110011110111101001001100010100001011100110110101222222112212222211212222122111211211212111222212121211211121111121121121111111111111111111", "positions_angstrom": [[7.171, 2.95, 10.349], [2.915, 5.704, 9.856], [1.397, 5.985, 10.322], [10.055, 2.446, 8.812], [4.059, 4.326, 5.862], [10.076, 6.903, 7.654], [10.138, 5.81, 12.64], [5.469, 1.457, 11.765], [9.13, 8.247, 5.775], [6.52, 6.773, 7.617], [8.006, 0.011, 5.707], [5.297, 8.133, 11.375], [5.602, 4.932, 5.796], [1.937, 6.441, 5.554], [1.111, 7.408, 9.61], [5.473, 0.71, 6.444], [4.832, 6.368, 13.695], [7.048, 4.171, 7.849], [6.806, 8.082, 11.945], [9.766, 10.467, 7.56], [8.892, 0.326, 9.925], [5.496, 8.038, 9.725], [3.563, 0.715, 10.184], [3.731, 1.813, 9.09], [5.226, 2.289, 8.75], [1.061, 6.046, 11.867], [3.003, 5.303, 5.016], [2.064, 6.485, 7.179], [9.247, 0.131, 11.483], [6.973, 3.299, 12.967], [2.724, 3.17, 9.333], [4.546, 6.947, 12.156], [3.913, 1.186, 6.288], [8.238, 7.839, 11.28], [6.273, 3.492, 9.126], [2.841, 3.475, 15.179], [4.754, 3.521, 13.93], [9.46, 9.825, 6.07], [5.132, 4.608, 9.531], [7.665, 1.368, 7.902], [1.809, 9.397, 5.812], [8.08, 7.775, 9.639], [6.841, 5.403, 6.794], [6.835, 9.361, 7.82], [9.099, 9.077, 11.801], [0.722, 3.154, 9.758], [6.793, 7.977, 8.676], [0.389, 10.054, 5.286], [3.007, 0.001, 5.579], [4.126, 0.549, 11.718], [3.948, 2.685, 5.57], [3.623, 4.602, 8.962], [1.074, 7.456, 8.015], [0.328, 6.162, 5.249], [9.141, 1.09, 8.576], [9.542, 6.713, 6.127], [0.597, 1.87, 13.785], [3.537, 4.511, 7.343], [4.542, 9.503, 11.816], [2.803, 1.005, 12.537], [0.55, 4.737, 9.618], [3.166, 1.264, 7.734], [1.465, 8.93, 7.374], [1.084, 2.636, 11.188], [9.821, 4.232, 12.936], [2.218, 7.992, 5.05], [8.142, 1.136, 12.167], [6.916, 2.213, 11.84], [8.254, 5.712, 6.014], [0.318, 0.345, 11.677], [6.946, 0.243, 6.95], [1.215, 1.48, 12.423], [10.04, 9.267, 23.313], [3.037, 2.77, 21.744], [8.286, 5.174, 23.74], [8.289, 1.36, 22.224], [10.035, 2.772, 21.741], [4.788, 1.36, 22.228], [4.84, 2.926, 16.117], [8.465, 1.4, 20.13], [3.037, 8.017, 21.728], [1.289, 10.412, 23.745], [10.249, 7.275, 17.494], [8.292, 10.416, 23.745], [10.039, 5.49, 21.925], [6.539, 9.268, 23.317], [6.537, 10.744, 21.935], [1.29, 6.605, 22.208], [10.074, 5.117, 19.09], [9.85, 10.777, 17.637], [4.785, 10.415, 23.75], [0.854, 8.992, 19.406], [10.044, 8.018, 21.725], [3.039, 4.023, 23.326], [6.538, 4.026, 23.321], [8.286, 2.73, 23.697], [2.771, 2.543, 19.397], [10.037, 4.024, 23.323], [10.04, 10.744, 21.929], [6.205, 4.423, 19.161], [5.926, 8.373, 16.357], [6.785, 2.616, 19.356], [4.79, 2.728, 23.701], [3.247, 4.384, 19.297], [6.744, 7.968, 19.598], [1.289, 1.359, 22.223], [9.985, 10.442, 19.56], [1.413, 6.661, 20.161], [1.288, 7.969, 23.683], [10.08, 7.159, 19.498], [1.289, 5.168, 23.741], [10.069, 3.223, 19.433], [4.536, 1.206, 14.964], [4.586, 4.78, 16.766], [6.539, 5.491, 21.92], [8.291, 7.975, 23.679], [6.534, 2.77, 21.74], [3.04, 5.488, 21.927], [4.645, 5.596, 18.56], [8.289, 6.608, 22.206], [3.549, 1.941, 17.624], [4.79, 5.172, 23.741], [8.156, 6.625, 20.098], [3.038, 9.266, 23.315], [3.341, 9.963, 19.203], [9.505, 8.936, 16.715], [1.284, 2.725, 23.698], [4.82, 7.091, 20.111], [1.035, 1.444, 20.118], [10.397, 9.534, 15.204], [6.54, 8.021, 21.727], [3.445, 5.506, 13.983], [1.123, 3.024, 18.231], [6.106, 1.906, 17.551], [3.273, 7.102, 17.998], [9.877, 3.908, 15.421], [4.792, 7.974, 23.679], [6.184, 6.967, 17.893], [4.776, 0.358, 18.302], [3.038, 10.742, 21.932], [8.683, 8.907, 19.276], [4.89, 1.617, 19.976], [4.789, 6.607, 22.206], [2.775, 8.115, 19.604], [8.049, 5.314, 16.921], [1.753, 0.848, 15.888], [6.158, 5.432, 13.731], [9.984, 4.566, 14.309], [4.363, 9.878, 16.441], [6.166, 4.005, 13.972], [8.493, 3.071, 18.284], [7.833, 8.114, 16.079], [5.104, 10.615, 15.464], [3.591, 4.176, 14.31], [10.266, 6.012, 14.257], [1.595, 5.328, 16.773], [6.225, 9.486, 18.341], [6.355, 10.146, 15.262], [8.506, 1.577, 15.254], [6.636, 3.563, 15.286], [5.009, 7.511, 14.807], [8.989, 6.501, 11.755]]}, "run_times": ["melt and quench of 2 cells with the learned potential PET-MAD, 64 runs (162 atoms): 3,363 to 5,382 s each on 4 vCPUs (AMD EPYC).", "r²SCAN relaxation, 128 runs (162 atoms): 277 to 1,927 s each on 16 vCPUs (AMD EPYC, Intel Xeon).", "HSE06 single point, 4 runs (162 atoms): 402 to 919 s each on 16 vCPUs (AMD EPYC, Intel Xeon)."]}